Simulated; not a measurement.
{"formula": "BiCuOSe", "space_group": "P4/nmm", "property": "core-level shift in X-ray photoemission", "of": {"line": "Bi 4f", "reference": "bismuth, in space group 166"}, "method": {"name": "r²SCAN without spin–orbit coupling, with a core electron taken out of one atom in a supercell of 64 atoms, and the valence electrons relaxed (ΔSCF). Our own script subtracts the reference crystal's result", "program": "VASP 6.6.1, with our DFT code and pydefect 0.10.1 for a charged supercell's images", "known_error": "In our tests on 16 lines of oxides with a gap, 11 shifts were 0.4 to 1.5 eV above the measured ones, by 1.1 on average, and the others, which were Ti's and those of the narrow-gap Bi₂O₂Se, were up to 0.8 below them."}, "notes": ["The hole leaves the supercell charged. The screening part includes a correction of +0.16 eV for its periodic images, with the electrons' permittivity of 11.7 to 13.5 that our DFT code gives in r²SCAN.", "Counted from the valence band's top, as the known error's measurements of such crystals are too, a shift tells as much of that top as of the atom's charge. Counted from the Fermi level, as most spectra are, the line would lie higher by up to that top's real distance from the conduction band. The top is r²SCAN's, whose error differs between kinds of state, so a small shift between two crystals with unlike tops may be the functional's.", "A positive shift is a higher binding energy than the reference's. The initial-state part is from the level's depth in the ground state, and the screening part is positive where the hole is screened less well than in the reference. Satellites, vibrations and surfaces are left out.", "The level's depth is from the crystal's own cell, and the screening part from two runs of the supercell with the same settings, with the hole and without. There the hole's atom is a species of its own, and the others may have softer PAW files.", "The reference was calculated at its measured structure.", "The remaining notes are on the crystal's structure and ground state.", "The ground state's two gaps alone don't show whether spin–orbit coupling has inverted the bands.", "r²SCAN puts Cu's and Ag's filled d levels too high, so such a compound's gap is typically 0.6 to 1.1 eV too narrow, and can close.", "With spin–orbit coupling a gap in r²SCAN is usually too narrow, unless the bands are inverted, so it needn't be nearer the real one than the gap without."], "caution": "Some of these results are doubtful; see the notes after them.", "structure": {"origin_choice": 2, "cell": {"a": 3.916, "c": 9.035}, "sites": [["Bi", "2c", 0.25, 0.25, 0.3612], ["Cu", "2a", 0.75, 0.25, 0], ["O", "2b", 0.75, 0.25, 0.5], ["Se", "2c", 0.25, 0.25, 0.8276]], "relaxed_in": "r²SCAN", "starting_structure": "a calculated one from the Materials Project"}, "values": {"binding_energy_from_the_valence_band_top_eV": 158.68, "binding_energy_shift_eV": 1.68, "initial_state_part_eV": 1.12, "screening_part_eV": 0.56, "counted_from": "the valence band's top", "reference_counted_from": "the Fermi level"}, "ground_state": {"method": "r²SCAN", "program": "our DFT code", "energy_above_hull_meV_per_atom": 0, "magnetic_order": "none"}, "notes_on_the_results": {"notes": ["In the supercell of the reference, bismuth, the hole raises the Fermi level by 0.3 eV, so these energies may all be too low by up to that much."]}, "run_times": {"this_property": ["Our DFT code, r²SCAN DFPT permittivity and Born charges with their ground state (8 atoms, 256 k-points, 1,014-point k-mesh for the density and further k-points of its own for the field's response): 49 s on 16 vCPUs (AMD EPYC).", "pydefect, image-charge correction: 2 s on 4 vCPUs (Intel Xeon).", "Its runs, timed or not, include those on its reference."]}}